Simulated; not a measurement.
{"formula": "Ce3Ni6Si2", "space_group": "Im-3m", "property": "Raman spectrum", "method": {"name": "harmonic modes at Γ, from force constants by displacements in r²SCAN", "program": "The DFT code, with our own scripts for the modes and their symmetries", "known_error": "In our tests on 8 metals, half of 23 measured Raman lines were met within 2.1%, but three were 13 to 15% off."}, "notes": ["Only a few kinds of bond are examined in naming a mode's motion, so it may also stretch others.", "The lines' areas aren't calculated.", "Scattering by magnons is left out.", "The k-points can move a metal's low modes far: in our tests a denser mesh raised one by half in one metal, and made a large imaginary one real in another.", "The remaining notes are on the crystal's structure and ground state.", "r²SCAN leaves the 4f electron of trivalent Ce at the Fermi level, which can make an insulator a metal. A partly filled 4f shell has several states in r²SCAN, and a calculation can end in one that is up to 0.1 eV per atom above the lowest.", "r²SCAN can give a metal moments that are too large, or that the real one lacks, and can choose the wrong order."], "caution": "Some of these results are doubtful; see the notes after them.", "values": {"lines_allowed_by_symmetry": 8, "strongest_line_cm-1": null, "strongest_line_percent_of_area": null, "strongest_line_efficiency_1e-9_per_cm_per_sr": null, "total_efficiency_1e-9_per_cm_per_sr": null, "lines": [{"frequency_cm-1": 76, "symmetry": "Eg", "kinetic_energy_and_motion": "Ce 75%, Ni 25%"}, {"frequency_cm-1": 100, "symmetry": "T2g", "kinetic_energy_and_motion": "Ce 72%, Ni 28%"}, {"frequency_cm-1": 111, "symmetry": "A1g", "kinetic_energy_and_motion": "Ce 66%, Ni 34%"}, {"frequency_cm-1": 146, "symmetry": "T2g", "kinetic_energy_and_motion": "Ni 74%, Ce 26%"}, {"frequency_cm-1": 147, "symmetry": "Eg", "kinetic_energy_and_motion": "Ni 75%, Ce 25%"}, {"frequency_cm-1": 149, "symmetry": "A1g", "kinetic_energy_and_motion": "Ni 66%, Ce 34%"}, {"frequency_cm-1": 201, "symmetry": "Eg", "kinetic_energy_and_motion": "Ni 100%"}, {"frequency_cm-1": 209, "symmetry": "T2g", "kinetic_energy_and_motion": "Ni 98%; stretches Ni–Si"}], "optical_modes_by_where_symmetry_allows_them": {"Raman": "2A1g + 3Eg + 3T2g", "infrared": "6T1u", "neither Raman nor infrared": "A2g + 2A2u + 2Eu + 3T1g + 4T2u"}}, "structure": {"cell": {"a": 8.77}, "sites": [["Ce", "12e", 0.2821, 0, 0], ["Ni", "24h", 0, 0.3361, 0.3361], ["Si", "8c", 0.25, 0.25, 0.25]], "relaxed_in": "r²SCAN", "starting_structure": "a measured one from the Crystallography Open Database"}, "ground_state": {"method": "r²SCAN", "program": "dft", "energy_above_hull_meV_per_atom": 26, "magnetic_order": "ferromagnetic"}, "notes_on_the_results": {"notes": ["In r²SCAN the crystal has no gap, so any laser would be in resonance.", "The lowest frequency is too near zero to tell whether the crystal would distort, since for such a vibration a real one under 28 cm⁻¹ can't be told from an imaginary one.", "An imaginary mode, A2g at 12i cm⁻¹, isn't Raman-active, and so isn't among the lines.", "Its harmonic spectrum, by frozen waves, has a mode of 21i cm⁻¹ at Γ, so the crystal may distort at 0 K, and all of this is for the undistorted structure. r²SCAN can invent an imaginary mode in a magnetic metal: in our test it gave a stable ferromagnet (hcp Co) a large one, in two programs."]}, "run_times": {"this_property": ["r²SCAN finite-difference Γ-point phonons with their ground state (22 atoms, 7×7×7 k-mesh, spin-polarised): 31 min on 16 vCPUs (Intel Xeon)."]}}